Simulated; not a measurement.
{"formula": "Cd4TeSe3", "space_group": "P-43m", "property": "effective masses", "method": {"name": "r²SCAN+rVV10 without spin–orbit coupling or phonons, as the bare bands' conductivity masses, averaged over each edge's carriers at 300 K", "program": "The DFT code and BoltzTraP2 26.3.1", "known_error": "In our tests against HSE06 with spin–orbit coupling, r²SCAN's mean masses were 8% off for the electrons of 12 semiconductors and 13% off for the holes of nine, which were mostly too light."}, "notes": ["The distance to the next band is the least at one k-point, among the states within 0.1 eV of the edge.", "Spin–orbit coupling on its heavy atoms can change the masses markedly.", "Spin–orbit coupling splits a degenerate valence top, and in our tests on nine cubic crystals made the holes' density-of-states mass 1.8 times lighter.", "The remaining notes are on the crystal's structure and ground state.", "Without spin–orbit coupling, a narrow gap in r²SCAN+rVV10 of a compound of Sb, Te, Hg or Tl can be too wide as well as too narrow.", "With spin–orbit coupling a gap in r²SCAN+rVV10 is usually too narrow, so it needn't be nearer the real one than the gap without."], "values": {"electron_mass_mₑ": 0.1, "electron_density_of_states_mass_mₑ": 0.094, "effective_density_of_conduction_states_at_300_K_per_cm3": 7.2e+17, "conduction_bottom_at": "Γ", "distance_to_the_next_conduction_band_eV": 2.21, "hole_mass_mₑ": 0.72, "hole_density_of_states_mass_mₑ": 2.0, "effective_density_of_valence_states_at_300_K_per_cm3": 7e+19, "valence_top_at": "Γ", "distance_to_the_next_valence_band_eV": 0.0}, "structure": {"cell": {"a": 6.206}, "sites": [["Cd", "4e", 0.2589, 0.2589, 0.2589], ["Te", "1a", 0, 0, 0], ["Se", "3c", 0, 0.5, 0.5]], "relaxed_in": "r²SCAN+rVV10", "starting_structure": "an ordered model of a disordered alloy, made by putting other elements into a structure from the Materials Project or the Crystallography Open Database and relaxing it with the learned potential PET-OMat"}, "ground_state": {"method": "r²SCAN+rVV10", "program": "dft", "energy_above_hull_meV_per_atom": 11, "magnetic_order": "none"}, "notes_on_the_results": {"notes": ["Three bands meet at the valence top."]}, "run_times": {"this_property": ["r²SCAN+rVV10 single point with band energies (8 atoms, 5×5×5 k-mesh, bands at 19 k-points): 14 s on 4 vCPUs (AMD EPYC).", "r²SCAN+rVV10 single point with band energies, 5 runs (8 atoms, 5×5×5 k-mesh): from 11 s (bands at 75 k-points) to 19 s (bands at 320 k-points) on 16 vCPUs, summing to 66 s.", "BoltzTraP2, band interpolation and Boltzmann transport (8 atoms, 4 bands, 412 irreducible k-points): 13 s on 4 vCPUs (AMD EPYC).", "Together these used 19 vCPU-minutes."]}}